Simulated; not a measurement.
{"material": "amorphous Si₅₆H₃₅O₉ at 1.844 g/cm³", "family": "covalent amorphous films", "design": {"base": "Si", "second": "H", "second_percent": 35, "third": "O", "third_percent": 9, "fourth": null, "fourth_percent": 0, "packing": 85}, "nominal_atomic_percent": {"H": 35.0, "O": 9.0, "Si": 56.0}, "method": "One cell of this glass, which learned potentials quenched from the melt and DFT then relaxed. One cell's values scatter about the glass's. Springs hindered gas molecules from forming while it was hot, and O from bonding to C or H. The density is an input. So fast a quench leaves far more dangling bonds than a real film has, and the composition may really crystallise or unmix. VASP then calculated the cells in r²SCAN+rVV10 at one k-point, without spin. A cell counts as relaxed if no force is over 0.15 eV/Å. A learned potential proposes how the ions follow a strain or a field, and directions in which it slides are pinned. That can leave one cell's modulus a fifth too high. The moduli are Voigt's averages, an upper bound. Neighbours are counted within 0.4 Å of the sum of their covalent radii but not across four-membered rings, and their means are over the atoms other than hydrogen. The mean bond length averages each kind of bond's median, and leaves out bonds to hydrogen. The formation energy is from the elements' crystals and molecules, whose runs had their own cutoff and k-meshes, with no correction. The electrons' responses are plain r²SCAN's. The spectrum is of independent electrons on a finer mesh, with the empty bands raised by HSE06's shift. The index is at 633 nm, from ε∞ in a finite field, with that spectrum's dispersion. A defect's absorption can pull a cell's index below √ε∞.", "check_against_measurements": {"summary": "Against measurements on deposited films, at their measured densities, this method's mean error, and its root-mean-square error in a change, were: Young's modulus 15% high and 31% (9 cases, and 4 with no value); index 31% high and 76% (10 cases, and 7 with no value); dielectric constant κ 4% low and 23% (13 cases, and 1 with no value). Over amorphous materials of all sorts, they were 1% high and 2% for 50 bond lengths, and 1% high and 13% for 53 coordination numbers. The index did no better than predicting no change. No formation energy or thermal conductivity was compared.", "properties": {"Young's modulus": {"bar": "missed, with an error in a change of 31%, against a bar of 22% and 143% for predicting no change", "least_change_taken_as_resolved": "37%"}, "dielectric constant κ": {"bar": "missed, with an error in a change of 23%, against a bar of 15% and 40% for predicting no change", "least_change_taken_as_resolved": "27%"}, "mean bond length": {"bar": "missed, with an error in a change of 2.7% among films, against a bar of 2% and 22% for predicting no change", "least_change_taken_as_resolved": "4%"}, "mean coordination number": {"bar": "missed, with an error in a change of 13% (15% among films), against a bar of 10% and 69% for predicting no change", "least_change_taken_as_resolved": "17%"}}, "failed": {"refractive index": "an error in a change of 76%, against a bar of 3.5% and 18% for predicting no change"}}, "atoms_in_the_cell": {"H": 46, "O": 12, "Si": 74}, "density_g_per_cm3": 1.844, "youngs_modulus_gpa": 45.372, "mean_coordination": 3.721, "mean_bond_length_angstrom": 2.225, "formation_energy_ev_per_atom": -0.236, "pressure_gpa": 0.789, "static_dielectric_constant": 7.698, "refractive_index": 2.851, "bulk_modulus_gpa": 28.109, "shear_modulus_gpa": 18.429, "electronic_dielectric_constant": 6.445, "hse06_gap_between_levels_at_gamma_ev": 1.596, "failures": [], "structure_from_the_learned_potential": {"cubic_cell_side_angstrom": 12.778, "positions_angstrom": {"H": [[7.915, 5.685, 2.948], [5.902, 0.88, 7.788], [9.632, 5.391, 12.0], [5.962, 2.736, 2.73], [8.713, 8.058, 6.096], [11.757, 0.001, 2.988], [9.031, 12.165, 0.087], [4.586, 11.887, 8.412], [2.619, 3.669, 12.098], [10.178, 8.484, 0.492], [9.966, 10.555, 4.794], [7.483, 7.836, 12.497], [7.965, 5.018, 7.199], [11.275, 2.195, 11.445], [9.309, 3.143, 12.741], [0.702, 2.775, 4.515], [4.767, 8.422, 0.562], [1.243, 1.588, 8.357], [0.813, 0.707, 3.903], [11.02, 4.489, 1.169], [1.559, 11.289, 4.428], [9.078, 7.048, 10.921], [8.225, 9.222, 10.7], [7.796, 9.709, 8.307], [12.132, 10.436, 3.802], [7.721, 1.93, 1.315], [5.8, 9.132, 11.404], [6.408, 10.724, 3.189], [5.471, 0.404, 9.996], [3.531, 11.351, 1.014], [12.668, 2.867, 8.162], [9.654, 10.672, 7.134], [10.223, 5.004, 9.326], [6.087, 9.336, 7.392], [8.977, 12.4, 4.266], [6.527, 7.413, 2.001], [9.105, 8.409, 8.493], [11.579, 0.808, 6.852], [6.935, 5.558, 9.241], [9.039, 9.528, 2.315], [5.318, 11.419, 11.439], [10.822, 1.739, 1.667], [0.585, 3.03, 10.654], [1.257, 10.27, 7.337], [7.635, 7.924, 3.969], [9.972, 7.041, 3.867]], "O": [[7.671, 2.461, 8.342], [8.703, 1.309, 10.496], [10.887, 12.688, 10.138], [9.538, 2.646, 6.494], [11.052, 3.066, 4.432], [9.392, 0.523, 8.082], [6.684, 0.42, 3.64], [8.246, 3.847, 10.522], [8.471, 11.561, 9.826], [8.664, 2.117, 4.017], [8.914, 4.603, 4.879], [7.718, 0.858, 6.093]], "Si": [[11.351, 7.416, 4.286], [6.39, 2.589, 1.315], [3.502, 9.388, 3.397], [2.328, 6.908, 1.656], [4.795, 5.196, 3.497], [7.651, 2.443, 9.988], [11.164, 6.137, 9.546], [5.025, 5.62, 11.689], [10.4, 11.641, 0.373], [1.2, 4.942, 2.079], [8.659, 4.288, 12.068], [0.063, 8.521, 11.498], [2.479, 4.284, 6.367], [6.636, 4.691, 0.338], [9.376, 0.104, 9.65], [10.276, 9.594, 1.484], [3.575, 2.728, 4.992], [11.538, 11.506, 11.116], [7.834, 7.844, 11.057], [0.459, 11.108, 8.288], [7.621, 5.169, 5.76], [11.902, 9.681, 9.701], [1.01, 7.65, 6.974], [5.496, 10.277, 10.504], [3.96, 2.989, 9.25], [2.662, 1.164, 8.382], [12.451, 3.726, 5.015], [3.352, 9.956, 9.621], [12.374, 6.235, 11.572], [3.167, 4.423, 10.929], [8.013, 0.704, 4.48], [1.936, 6.309, 5.285], [3.803, 9.62, 5.678], [0.335, 3.949, 7.251], [2.522, 8.357, 11.125], [11.616, 0.485, 1.598], [0.997, 11.992, 11.71], [11.601, 8.397, 6.425], [9.543, 3.124, 4.934], [5.59, 11.933, 3.49], [5.821, 12.192, 7.618], [6.155, 6.644, 9.897], [2.985, 8.665, 7.715], [5.487, 1.768, 10.571], [1.481, 9.043, 2.132], [5.629, 8.313, 6.406], [3.889, 7.368, 12.758], [10.703, 10.557, 6.079], [4.663, 6.982, 8.089], [3.465, 7.073, 3.68], [1.649, 6.14, 10.41], [3.087, 0.68, 6.06], [4.261, 12.501, 1.612], [8.555, 1.628, 7.263], [4.901, 1.384, 0.069], [2.953, 1.676, 1.336], [0.113, 5.708, 3.995], [4.392, 4.69, 7.577], [12.324, 4.575, 0.455], [0.406, 5.939, 8.422], [5.467, 4.156, 5.525], [12.203, 12.28, 6.542], [3.079, 3.545, 2.794], [10.563, 8.125, 8.531], [12.607, 2.681, 11.886], [7.537, 7.496, 5.379], [2.144, 11.976, 9.644], [4.667, 11.774, 5.656], [7.207, 10.861, 9.0], [1.172, 12.595, 5.029], [6.642, 5.953, 2.242], [0.847, 1.027, 0.415], [12.064, 9.216, 2.952], [1.382, 9.898, 12.736]]}}, "structure_relaxed_by_dft": {"cubic_cell_side_angstrom": 12.778, "positions_angstrom": {"H": [[7.96, 5.622, 2.932], [5.898, 0.887, 7.809], [9.615, 5.377, 11.989], [5.935, 2.759, 2.709], [8.702, 8.028, 6.161], [11.746, 12.747, 2.997], [9.013, 12.067, 0.122], [4.556, 11.891, 8.398], [2.605, 3.742, 12.128], [10.279, 8.422, 0.516], [9.964, 10.579, 4.772], [7.477, 7.837, 12.526], [7.978, 5.05, 7.222], [11.26, 2.156, 11.471], [9.299, 3.136, 12.749], [0.714, 2.713, 4.606], [4.765, 8.472, 0.598], [1.221, 1.597, 8.291], [0.836, 0.625, 3.874], [11.033, 4.432, 1.188], [1.545, 11.217, 4.552], [9.107, 7.056, 10.948], [8.232, 9.231, 10.729], [7.787, 9.716, 8.219], [12.142, 10.43, 3.836], [7.688, 1.921, 1.271], [5.779, 9.097, 11.352], [6.503, 10.769, 3.173], [5.447, 0.423, 9.983], [3.467, 11.37, 0.989], [12.712, 2.899, 8.205], [9.639, 10.681, 7.131], [10.208, 4.991, 9.262], [6.079, 9.368, 7.372], [8.926, 12.408, 4.228], [6.582, 7.395, 2.021], [9.118, 8.517, 8.52], [11.58, 0.842, 6.889], [6.935, 5.564, 9.231], [9.12, 9.48, 2.336], [5.351, 11.404, 11.417], [10.802, 1.716, 1.648], [0.59, 2.971, 10.642], [1.307, 10.335, 7.286], [7.674, 7.949, 3.997], [9.982, 7.088, 3.836]], "O": [[7.637, 2.451, 8.337], [8.652, 1.274, 10.492], [10.859, 12.649, 10.134], [9.519, 2.646, 6.498], [11.063, 3.036, 4.455], [9.376, 0.528, 8.078], [6.617, 0.474, 3.646], [8.236, 3.827, 10.518], [8.462, 11.527, 9.78], [8.638, 2.145, 4.022], [8.953, 4.624, 4.901], [7.694, 0.863, 6.084]], "Si": [[11.368, 7.406, 4.276], [6.354, 2.581, 1.293], [3.662, 9.394, 3.356], [2.347, 6.901, 1.673], [4.818, 5.205, 3.504], [7.613, 2.432, 9.985], [11.123, 6.136, 9.523], [5.028, 5.673, 11.685], [10.407, 11.591, 0.383], [1.206, 4.944, 2.068], [8.64, 4.273, 12.062], [0.021, 8.477, 11.513], [2.472, 4.328, 6.375], [6.61, 4.687, 0.326], [9.347, 0.09, 9.639], [10.358, 9.541, 1.504], [3.568, 2.752, 5.022], [11.533, 11.485, 11.111], [7.856, 7.847, 11.088], [0.491, 11.12, 8.268], [7.644, 5.164, 5.773], [11.95, 9.666, 9.667], [1.012, 7.676, 6.94], [5.5, 10.259, 10.468], [3.926, 3.038, 9.241], [2.644, 1.187, 8.363], [12.457, 3.694, 5.036], [3.342, 9.988, 9.612], [12.315, 6.195, 11.569], [3.153, 4.483, 10.951], [7.975, 0.725, 4.464], [1.937, 6.333, 5.249], [3.792, 9.632, 5.674], [0.34, 3.975, 7.273], [2.54, 8.399, 11.132], [11.605, 0.459, 1.604], [0.999, 11.957, 11.709], [11.599, 8.421, 6.405], [9.545, 3.125, 4.94], [5.601, 11.919, 3.47], [5.795, 12.204, 7.611], [6.181, 6.669, 9.893], [2.967, 8.709, 7.705], [5.444, 1.792, 10.566], [1.568, 9.054, 2.181], [5.614, 8.322, 6.409], [3.896, 7.413, 0.007], [10.686, 10.582, 6.07], [4.65, 7.025, 8.12], [3.511, 7.079, 3.686], [1.604, 6.191, 10.418], [3.098, 0.68, 6.058], [4.263, 12.477, 1.592], [8.529, 1.629, 7.257], [4.856, 1.365, 0.043], [2.952, 1.667, 1.348], [0.107, 5.674, 3.988], [4.396, 4.738, 7.574], [12.328, 4.535, 0.457], [0.375, 5.993, 8.409], [5.487, 4.151, 5.535], [12.183, 12.307, 6.555], [3.089, 3.546, 2.796], [10.551, 8.137, 8.516], [12.608, 2.635, 11.881], [7.531, 7.496, 5.4], [2.147, 12.018, 9.651], [4.673, 11.768, 5.64], [7.197, 10.845, 8.953], [1.179, 12.571, 5.053], [6.676, 5.928, 2.252], [0.85, 0.984, 0.43], [12.147, 9.21, 2.978], [1.355, 9.855, 12.757]]}}, "run_times": ["melt and quenches on learned NEPs in LAMMPS, and an anneal on PET-MAD-S 1.6, 6 runs (130 to 132 atoms): 7,752 to 8,221 s each on 4 vCPUs (AMD EPYC).", "r²SCAN+rVV10 relaxation in VASP, 6 runs (130 to 132 atoms): 588 to 2,159 s each on 16 vCPUs (AMD EPYC, Intel Xeon).", "r²SCAN response to a field in VASP, 4 runs (131 to 132 atoms): 1,903 to 2,511 s each on 16 vCPUs (AMD EPYC, Intel Xeon).", "r²SCAN+rVV10 force constants in VASP, 4 runs (131 to 132 atoms): 1,107 to 1,960 s each on 16 vCPUs (AMD EPYC, Intel Xeon).", "r²SCAN+rVV10 elastic constants in VASP, 6 runs (130 to 132 atoms): 1,657 to 2,328 s each on 16 vCPUs (AMD EPYC, Intel Xeon).", "HSE06 levels in VASP, 4 runs (131 to 132 atoms): 111 to 185 s each on 16 vCPUs (AMD EPYC, Intel Xeon).", "r²SCAN optical spectrum in VASP, 4 runs (131 to 132 atoms): 762 to 970 s each on 16 vCPUs (AMD EPYC, Intel Xeon).", "r²SCAN response to a field in VASP (again, by damped steps, as the Born charges had missed their sum rule), 2 runs (131 to 132 atoms): 11,233 to 11,572 s each on 16 vCPUs (AMD EPYC)."]}